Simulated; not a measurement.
{"formula": "Cd2VCl6", "space_group": "R-3", "property": "effective masses", "method": {"name": "r²SCAN+U+rVV10 without spin–orbit coupling or phonons, as the bare bands' conductivity masses, averaged over each edge's carriers at 300 K", "program": "The DFT code and BoltzTraP2 26.3.1"}, "notes": ["A carrier's mass is the harmonic mean over directions.", "The distance to the next band is the least at one k-point, among the states within 0.1 eV of the edge.", "The masses are averaged over magnetic domains.", "The moments are held in their order, which a real crystal may have lost at 300 K. Another order, even of nearly the same energy, can halve or double a heavy mass.", "These masses can depend strongly on the U, and with the same U two codes differed by a quarter in one of our tests. Real carriers in such a crystal may hop as small polarons, which are left out.", "The remaining notes are on the crystal's structure and ground state.", "In our tests on five chlorides and bromides, the gap in r²SCAN with a U was up to 1.5 eV too narrow.", "r²SCAN+U+rVV10 can choose the wrong magnetic order, or give one to a crystal that really has none."], "caution": "Some of these results are doubtful; see the notes after them.", "structure": {"cell": {"a": 6.434, "c": 17.852}, "sites": [["Cd", "6c", 0, 0, 0.1901], ["V", "3a", 0, 0, 0], ["Cl", "18f", 0.0215, 0.3192, 0.084]], "relaxed_in": "r²SCAN+U+rVV10 (U = 1 eV on V)", "starting_structure": "a calculated one from the Alexandria database"}, "values": {"electron_mass_mₑ": 0.49, "electron_masses_by_direction_mₑ": {"in the ab plane": 0.48, "along c": 0.49}, "electron_density_of_states_mass_mₑ": 0.47, "effective_density_of_conduction_states_at_300_K_per_cm3": 8.1e+18, "distance_to_the_next_conduction_band_of_its_spin_eV": 0.62, "hole_mass_mₑ": 11, "hole_masses_by_direction_mₑ": {"in the ab plane": 13, "along c": 9.0}, "hole_density_of_states_mass_mₑ": 9.4, "effective_density_of_valence_states_at_300_K_per_cm3": 7.2e+20, "distance_to_the_next_valence_band_of_its_spin_eV": 0.01}, "ground_state": {"method": "r²SCAN+U+rVV10", "program": "dft", "energy_above_hull_meV_per_atom": 48, "magnetic_order": "antiferromagnetic"}, "notes_on_the_results": {"notes": ["The magnetic cell is twice as large as the crystal's primitive cell. That folds the bands, so the next band can be the same one, brought from another wavevector."], "on_the_method": {"known_error": "We have no test on magnets or on bands as narrow as its holes', whose masses depend strongly on the functional and the U, and whose real carriers often hop as small polarons."}}, "run_times": {"this_property": ["r²SCAN+U+rVV10 single point with band energies, 5 runs (18 atoms, 108 k-points, spin-polarised): from 27 s (bands at 71 k-points) to 2.9 min (bands at 320 k-points) on 16 vCPUs, summing to 7.4 min.", "BoltzTraP2, band interpolation and Boltzmann transport (18 atoms, 8 bands, 557 irreducible k-points): 7 s on 4 vCPUs (Intel Xeon).", "Together these used 2.0 vCPU-hours."]}}